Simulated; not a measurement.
{"formula": "RbV2O4(IO3)3", "space_group": "Ima2", "property": "Bader charges", "method": {"name": "r²SCAN, with Bader's analysis of the density", "program": "our DFT code", "known_error": "In our tests on over 100 crystals, our DFT code's and VASP's mean charges of an element differed by 0.01 e in the median, and by about 0.3 e at most, in perchlorates, where our DFT code's match a calculation with all the electrons."}, "notes": ["Sites are numbered by element in the order of the structure's list, and are given only where an element's atoms differ by 0.05 e or more.", "A Bader charge is not an oxidation state: in a salt it's usually smaller, and in an alloy it also counts how the atoms share the space.", "Our own script averages the atoms' charges, and gives any maximum of the density on a bond between two like atoms of a non-metal or metalloid to those atoms.", "The values leave out spin–orbit coupling.", "The remaining notes are on the crystal's structure and ground state.", "The gap in r²SCAN is typically 20 to 30% too narrow, by our tests."], "structure": {"cell": {"a": 13.841, "b": 10.376, "c": 8.094}, "sites": [["Rb", "4b", 0.25, 0.1095, 0.0011], ["V", "8c", 0.129, 0.0168, 0.4815], ["I", "4b", 0.25, 0.726, 0.2239], ["I", "8c", 0.0099, 0.2453, 0.2513], ["O", "4a", 0, 0, 0.5231], ["O", "4b", 0.25, 0.5168, 0.9013], ["O", "4b", 0.25, 0.6618, 0.4291], ["O", "8c", 0.0316, 0.1618, 0.9339], ["O", "8c", 0.0975, 0.6525, 0.8088], ["O", "8c", 0.1028, 0.1165, 0.2825], ["O", "8c", 0.1494, 0.6234, 0.1452], ["O", "8c", 0.1527, 0.134, 0.6054]], "relaxed_in": "r²SCAN", "starting_structure": "a measured one from the Crystallography Open Database"}, "values": {"mean_charges_e": {"Rb": 0.92, "V": 2.34, "I": 2.74, "O": -1.06}, "charges_of_unlike_sites_e": {"O1": -1.03, "O2": -1.02, "O3": -1.12, "O4": -1.09, "O5": -1.14, "O6": -1.11, "O7": -1.15, "O8": -0.82}, "mean_basin_volumes_Å3": {"Rb": 27.9, "V": 6.5, "I": 15.3, "O": 15.3}}, "ground_state": {"method": "r²SCAN", "program": "our DFT code", "energy_above_hull_meV_per_atom": 1, "magnetic_order": "none"}, "run_times": {"this_property": ["Our DFT code, r²SCAN single point with Bader charges (38 atoms, 72 k-points): 37 s on 16 vCPUs (AMD EPYC)."]}}